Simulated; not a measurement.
{"formula": "Sc2SiSb", "space_group": "Cmcm", "property": "Mössbauer parameters", "of": {"nucleus": "121Sb"}, "method": {"name": "r²SCAN", "program": "dft", "known_error": "In our tests its isomer shifts missed 16 measured ones by 0.5 mm/s on average, and its quadrupole couplings missed 83 measured ones of various elements, three of them Sb's, by 10% in the median."}, "notes": ["The parameters are for atoms at rest. Velocities are for the γ ray of 37.13 keV. The coupling is eQVzz, for the ground level's tabulated quadrupole moment Q of −543 mb (Stone, IAEA, INDC(NDS)-0833, 2021).", "The isomer shift is against InSb, from the density at the nucleus by a straight line that is fitted to the measured shifts of 16 sites. In our tests that line put InSb itself at +0.47 mm/s, and not at zero. How well it ranks similar crystals hasn't been tested.", "Spin–orbit coupling is left out, which can move the gradients at and beside Sb. In our tests it moved some heavy elements' by next to nothing, and Bi's in Bi₂Se₃ by over half."], "values": {"sites": {"Sb": {"isomer_shift_mm_per_s": 1.13, "quadrupole_coupling_mm_per_s": -1.54, "Vzz_1e21_V_per_m2": 3.51, "asymmetry": 0.57, "Vzz_axis": "along c"}}}, "structure": {"cell": {"a": 4.164, "b": 21.63, "c": 3.854}, "sites": [["Sc", "4c", 0, 0.0588, 0.25], ["Sc", "4c", 0, 0.3274, 0.25], ["Si", "4c", 0, 0.4619, 0.25], ["Sb", "4c", 0, 0.1894, 0.25]], "relaxed_in": "r²SCAN", "starting_structure": "a guess, made by putting other elements into a known structure and scaling its cell"}, "ground_state": {"method": "r²SCAN", "program": "dft", "energy_above_hull_meV_per_atom": 96, "magnetic_order": "none"}, "notes_on_the_results": {"notes": ["By Löwdin's projections, Sb's valence shell holds 1.59 s and 4.01 p electrons, of which the p orbital along the axis of Vzz holds 1.31 electrons, and the two across it 1.35 each on average. These counts move charge from anions to cations, so they compare only between sites with like neighbours, and to about 0.03 electron. In our tests an imbalance of under 0.2 electron followed the gradient poorly. In a few test crystals an s electron was worth about −19 mm/s of shift, and a p electron +1."]}, "run_times": {"this_property": ["r²SCAN single point with electric field gradients, 2 runs (8 atoms): 10 s (1,080 k-points) and 18 s (2,340 k-points) on 16 vCPUs (AMD EPYC).", "r²SCAN single point (8 atoms, 528 k-points): 19 s on 4 vCPUs (AMD EPYC).", "Together these used 8.7 vCPU-minutes."]}}